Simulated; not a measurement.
{"formula": "Zr6ZnGa2", "space_group": "P-62m", "property": "electric field gradients and quadrupole couplings", "method": {"name": "r²SCAN", "program": "dft", "known_error": "In our tests on 74 crystals, none a known magnet or with a U, 83 quadrupole couplings lay typically 10% from the measured ones, but small ones can be far off, and in four salts with nearly degenerate d orbitals Fe's Mössbauer splittings were mostly 1.6 to 3 times too large."}, "notes": ["The gradients are for atoms at rest. Vzz is the tensor's principal value of largest size. A coupling is the size of eQVzz/h, for the isotope's tabulated quadrupole moment Q (Stone, IAEA, INDC(NDS)-0833, 2021). A site's number counts its element's sites in the structure's order."], "caution": "Some of these results are doubtful; see the notes after them.", "structure": {"cell": {"a": 7.612, "c": 3.683}, "sites": [["Zr", "3f", 0.4029, 0, 0], ["Zr", "3g", 0.7348, 0, 0.5], ["Zn", "1a", 0, 0, 0], ["Ga", "2d", "1/3", "2/3", 0.5]], "relaxed_in": "r²SCAN", "starting_structure": "a calculated one from the Alexandria database"}, "values": {"sites": {"Zr1": {"Vzz_1e21_V_per_m2": -3.64, "asymmetry": 0.24, "isotope": "91Zr", "quadrupole_coupling_size_MHz": 15.5, "highest_NQR_line_MHz": 4.6}, "Zr2": {"Vzz_1e21_V_per_m2": -0.48, "asymmetry": 0.08, "isotope": "91Zr", "quadrupole_coupling_size_MHz": 2.03, "highest_NQR_line_MHz": 0.608}, "Zn": {"Vzz_1e21_V_per_m2": 2.55, "asymmetry": 0.05, "isotope": "67Zn", "quadrupole_coupling_size_MHz": 7.52, "highest_NQR_line_MHz": 2.25}, "Ga": {"Vzz_1e21_V_per_m2": 6.86, "asymmetry": 0.01, "Vzz_axis": "along c", "isotope": "69Ga", "quadrupole_coupling_size_MHz": 28.4, "highest_NQR_line_MHz": 14.2}}}, "ground_state": {"method": "r²SCAN", "program": "dft", "energy_above_hull_meV_per_atom": 54, "magnetic_order": "antiferromagnetic"}, "notes_on_the_results": {"notes": ["By Löwdin's projections, Ga's p orbital along the axis of Vzz holds 0.80 electrons, and the two across it 0.96 each on average. These counts move charge from anions to cations, so they compare only between sites with like neighbours, and to about 0.03 electron. In our tests an imbalance of under 0.2 electron followed the gradient poorly.", "At Zr1, Zr2 and Zn, a coarser mesh of k-points may change the gradient by up to a quarter, or by 0.04 × 10²¹ V/m² where it is small.", "The gradients are those of the magnetic state, whose order, uneven filling of the orbitals or slight distortion can give a site a gradient or an asymmetry that the structure's symmetry forbids. Where it makes a site's atoms differ, the largest is given. Vzz runs from −3.64 to −3.52 at Zr1 and from −0.48 to −0.17 at Zr2. An NQR line leaves out the hyperfine field of that order, which would split it.", "The remaining notes are on the crystal's structure and ground state.", "DFT often gives a metal weak moments that the real one lacks, so this one's may not be real."]}, "run_times": {"this_property": ["r²SCAN single point with electric field gradients, 2 runs (18 atoms, spin-polarised): 2.3 min (7×7×7 k-mesh) and 3.5 min (9×9×9 k-mesh) on 16 vCPUs (AMD EPYC).", "r²SCAN single point (18 atoms, 7×7×7 k-mesh, spin-polarised): 2.2 min on 16 vCPUs (AMD EPYC).", "Together these used 2.1 vCPU-hours."]}}